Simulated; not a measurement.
{"formula": "GaTeI", "space_group": "P2_1/c", "property": "relaxed structure and formation energy", "method": {"name": "r²SCAN+rVV10", "program": "dft", "known_error": "On layered crystals in our tests, it missed measured formation enthalpies by 0.08 eV per atom and volumes by 1.9% on average. Its competing phases and elements may have used any of our builds. Put on one zero, their energies agreed within 0.13 meV per atom in nine of ten, but about one magnetic run in fifty ended in another state."}, "notes": ["The values with spin–orbit coupling rest on a further run, with no atom moved. All the others leave it out.", "The hull is built from a list of measured and predicted phases of these elements, in the same method. Most of those were relaxed by a learned potential and then loosely by DFT, which in a few left the potential's cell as it was.", "The formation energy is relative to α-Ga, trigonal Te and solid I₂.", "The gap in r²SCAN+rVV10 is typically 20 to 30% too narrow, by our tests.", "With spin–orbit coupling a gap in r²SCAN+rVV10 is usually too narrow, so it needn't be nearer the real one than the gap without."], "values": {"formation_energy_eV_per_atom": -0.49, "energy_above_hull_meV_per_atom": 0, "cohesive_energy_eV_per_atom": 2.82, "band_gap_eV": 2.01, "gap_is_direct": true, "least_direct_gap_eV": 2.01, "density_g_per_cm3": 5.12, "volume_Å3_per_atom": 35.06, "magnetic_order": "none", "formation_energy_with_spin_orbit_eV_per_atom": -0.48, "band_gap_with_spin_orbit_eV": 1.71, "least_direct_gap_with_spin_orbit_eV": 1.71, "dimensions_of_bonding": 2, "is_polar": false, "nearest_neighbours_Å": {"Ga–I": 2.55, "Ga–Te": 2.63}, "neighbours": {"Ga": "1 I at 2.55 Å and 3 Te (1 at 2.63, 1 at 2.66 and 1 at 2.67 Å) [GaITe₃ tetrahedron, angles 99 to 121°]", "Te": "3 Ga (1 at 2.63, 1 at 2.66 and 1 at 2.67 Å)", "I": "1 Ga at 2.55 Å"}, "shortest_distances_of_other_pairs_Å": {"Ga–Ga": 3.47}, "lowest_mixture_of_other_formulas": [{"formula": "Ga3Te3I", "space_group": "Pnma", "share_of_atoms": 0.424, "formation_energy_eV_per_atom": -0.466, "structure_is_from": "the Materials Project"}, {"formula": "GaI3", "space_group": "P2_1/c", "share_of_atoms": 0.364, "formation_energy_eV_per_atom": -0.543, "structure_is_from": "the Materials Project"}, {"formula": "Ga2Te5", "space_group": "I4/m", "share_of_atoms": 0.212, "formation_energy_eV_per_atom": -0.288, "structure_is_from": "the Materials Project"}], "energy_above_that_mixture_meV_per_atom": -33}, "measured": ["Measured on GaTeI (phase not stated): density 4.75 g/cm³."], "structure": {"cell": {"a": 8.126, "b": 7.304, "c": 7.956, "beta": 117.01}, "sites": [["Ga", "4e", 0.0437, 0.1967, 0.4042], ["Te", "4e", 0.1656, 0.6442, 0.921], ["I", "4e", 0.3385, 0.1247, 0.1026]], "relaxed_in": "r²SCAN+rVV10", "before_relaxation": {"source": "a calculated one, made by putting other elements into a structure from the Materials Project or the Crystallography Open Database and relaxing it with the learned potential PET-OMat", "space_group": "P2_1/c", "cell": {"a": 8.782, "b": 7.407, "c": 8.107, "beta": 116.17}, "sites": [["Ga", "4e", 0.0455, 0.1986, 0.4079], ["Te", "4e", 0.1504, 0.6453, 0.9156], ["I", "4e", 0.3201, 0.124, 0.0986]]}}, "notes_on_the_results": {"notes": ["DFT reaches this structure both by itself and after a learned potential has taken the relaxation's first steps. No distortion of lower symmetry was looked for, except any that an order of spins or orbitals brings, so the crystal may be unstable against one.", "Through its 3 Te and 1 I, Ga shares an edge with 1 Ga, and corners with 4 Ga (Ga–Te–Ga 100 to 108°).", "The strongest bonds, judged by their lengths, form layers, and the shortest contact between those is Te–I at 4.09 Å.", "Another structure of this formula, one built by analogy with a form of GaTeCl, in space group Pnnm, lies 4 meV per atom above the crystal, which counts as a tie, and has nearly the same volume.", "No moments survive from a start with parallel spins.", "The band gap is direct, at Γ."]}, "run_times": {"relaxation_and_ground_state": ["r²SCAN+rVV10 single point, 3 runs (12 atoms): from 8 s (16 k-points) to 27 s (3×3×3 k-mesh, spin-polarised) on 4 vCPUs (Intel Xeon), summing to 60 s.", "r²SCAN+rVV10 relaxation, 4 runs (12 atoms): from 9 s (16 k-points, 4 steps) to 17 s (3×3×3 k-mesh, 8 steps) on 16 vCPUs (Intel Xeon), summing to 51 s.", "r²SCAN+rVV10 single point with band energies (12 atoms, 24 k-points, bands at 73 k-points): 17 s on 16 vCPUs (Intel Xeon).", "r²SCAN+rVV10 single point with band energies, 2 runs (12 atoms, 24 k-points): 17 s (bands at 15 k-points) and 19 s (bands at 20 k-points) on 4 vCPUs (Intel Xeon).", "r²SCAN+rVV10+SOC single point with band energies, 2 runs (12 atoms, 16 k-points): 20 s (with a search for the band edges over many further k-points) and 30 s (bands at 12 k-points) on 16 vCPUs (Intel Xeon).", "Together these used 38 vCPU-minutes."]}}